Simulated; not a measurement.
{"formula": "Sm3Sb5O12", "space_group": "I-43m", "property": "orbital make-up of the electronic states", "method": {"name": "r²SCAN, with Löwdin's projections of the states", "program": "our DFT code", "known_error": "In our tests on 61 crystals, our DFT code and VASP agreed within 0.05 eV on a centre and 1 point on a share nine times in ten, but another choice of orbitals often changes a share by 10 to 60% of itself, and typically moves a centre by 0.1 eV, or by 0.3 for an early metal's d and 0.7 for a metal's p."}, "notes": ["Our DFT code projects the states on free atoms' orbitals, made orthogonal by Löwdin's method, and our own script averages over energy, so counts and shares are approximate.", "A shell's centre is the mean energy of the middle 80% of its filled states, over all its element's atoms, and its marks are the means around their 10% and 90% points. Its count includes its share of the bonds, so a formally empty shell has one too.", "What a shell has below the lowest energy that is counted, as in the 2s bands of N, O and F, is left out, so its count can be short.", "Energies are from the valence-band top, and states are counted down to −12 eV, or −17 for Sb 5s. A shell may have gaps between its marks, so its centre is a mean and needn't be a level. Weight in a distant band can pull a mark far out, and the centre too.", "The shares of the highest filled and the lowest empty state are means over any states that are degenerate with them. Those within 0.3 eV can differ, since a flatter band nearby can outweigh that state.", "The rest of the states lies in shells that aren't named, such as most elements' outer s, or in no orbital, as between the atoms. Most metals' empty p shells aren't projected on, so their neighbours' counts and shares take in part of that weight.", "The d shell of Sm is wide enough to take in part of the neighbours' states, so its weight in the filled states can be too high.", "These states are calculated without spin–orbit coupling, which would split Sb 5p.", "The remaining notes are on the crystal's structure and ground state.", "Sm is calculated as trivalent, with its 4f electrons held in the core, so their moment and levels are left out. Its PAW file is pslibrary's, regenerated with an added f projector that was set by agreement with VASP.", "Sm's empty 4f level may really lie below the conduction band, and narrow the gap.", "The gap in r²SCAN is usually too narrow, unless a real 4f level lies inside it.", "The ground state's values with spin–orbit coupling are our DFT code's without it, plus the changes that VASP finds in r²SCAN, since our DFT code can't add it with our PAW files that hold 4f electrons in the core."], "values": {"filled_shells": {"Sm 5d": {"electrons_per_atom": 1.2, "centre_eV": -3.23, "lower_mark_eV": -5.4, "upper_mark_eV": -1.5}, "Sb 5s": {"electrons_per_atom": 1.5, "centre_eV": -5.98, "lower_mark_eV": -8.7, "upper_mark_eV": -0.3}, "Sb 5p": {"electrons_per_atom": 1.6, "centre_eV": -3.26, "lower_mark_eV": -5.3, "upper_mark_eV": -0.3}, "O 2p": {"electrons_per_atom": 5.0, "centre_eV": -2.75, "lower_mark_eV": -5.6, "upper_mark_eV": -1.1}}, "shares_within_0.3_eV_of_the_valence_band_top_percent": {"O 2p": 52, "Sb 5p": 23, "Sb 5s": 21, "Sm 5d": 1, "the rest": 3}, "shares_within_0.3_eV_of_the_conduction_band_bottom_percent": {"Sb 5p": 53, "O 2p": 16, "Sm 5d": 10, "Sb 5s": 5, "the rest": 17}, "shares_of_the_highest_filled_state_percent": {"O 2p": 56, "Sb 5s": 21, "Sb 5p": 21, "the rest": 3}, "shares_of_the_lowest_empty_state_percent": {"Sb 5p": 55, "O 2p": 17, "Sm 5d": 5, "Sb 5s": 5, "the rest": 18}}, "structure": {"cell": {"a": 10.941}, "sites": [["Sm", "12d", 0.25, 0.5, 0], ["Sb", "8c", 0.2447, 0.2447, 0.2447], ["Sb", "12e", 0.2811, 0, 0], ["O", "24g", 0.0986, 0.0986, 0.3931], ["O", "24g", 0.1388, 0.1388, 0.6636]], "relaxed_in": "r²SCAN", "starting_structure": "a calculated one from the Materials Project"}, "ground_state": {"method": "r²SCAN", "program": "our DFT code", "energy_above_hull_meV_per_atom": 0, "magnetic_order_without_4f_moments": "none"}, "run_times": {"this_property": ["Our DFT code, r²SCAN single point with density of states (40 atoms, 4×4×4 k-mesh, 7×7×7 k-mesh for the density of states): 80 s on 16 vCPUs (AMD EPYC)."]}}